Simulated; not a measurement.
{"material": "amorphous SiO₂/largely crystalline HfO₂ with an oxide layer of 75% Pm and 25% Sn", "family": "dipole layers between amorphous silica and largely crystalline hafnia", "design": {"dopant": "Sn", "codopant": "Pm", "share": 75}, "added_cations_1e14_per_cm2": {"Pm": 5.44, "Sn": 1.81}, "method": "Learned potentials made this structure. NEP89 quenched the two films, and PET-MAD relaxed them, and then, with every mass set to 25 u, melted the middle of the stack at 5000 K, held it at 3200 K for 4.5 ps, cooled it to 1400 K in 9 ps and then to 100 K, and relaxed it. r²SCAN in our DFT code at 500 eV (PAW, Γ point, dipole correction) then relaxed it for up to 12 steps, towards 0.12 eV/Å. Atoms tagged 0 stayed where the potentials put them, and those tagged 2 moved as one body. The undoped stacks' and crystalline oxides' values were calculated beforehand in our DFT code, with the same PAW files. A threshold shift is the vacuum step of a blank, which is the same stack with a layer of HfO₂, less this stack's. The learned potential is poor for open 4f shells, so it melted La in place of Pm, and only the DFT relaxation tells the two apart. There Pm is trivalent, with its 4f electrons held in the core, so their levels are left out of the gap.", "check_against_measurements": "This method missed its check: for six elements, differences between mean shifts were 0.32 V off, where 0.25 was allowed and predicting no change gives 0.44. That supports a large change's direction, and not its size. The other quantities are unchecked. No measured shift was compared for Pm. No measured shift was compared for Sn.", "limits": "There is no silicon channel, gate metal or fixed charge, and the layer was put at the interface by hand. The potentials have no explicit long-range electrostatics. PET-MAD's energies favour large dipoles more than r²SCAN's do, so it probably exaggerates differences between layers. The slab's free faces can set its gap. The melt's height is fixed by an assumed volume for each oxide, which the added thickness mostly repeats.", "note": "This is one small glass. Its step scatters from glass to glass by 0.6 to 1.2 V, depending on the layer, so only the mean of many is a prediction. A state's shares are as our DFT code divides it among the atoms, and another division would give other shares.", "caution": "Some of these results are doubtful; see the notes after them.", "zero_of_the_shifts": "The blank only adds HfO₂ to HfO₂, which should shift nothing, yet its vacuum step lies 0.26 ± 0.05 V from that of the stack with no layer, for an unknown cause. So the zero of these shifts is unsure by about that much, and those from the blank were mostly more negative than the measured ones.", "threshold_shift_of_all_cells_V": {"mean": -0.425, "standard_error": 0.08, "cells": 123, "mean_from_the_stack_with_no_layer": -0.168}, "r2SCAN": {"vacuum_step_hafnia_less_silica_eV": -2.869, "slab_gap_eV": 2.969, "highest_filled_state_shares": {"Si": 0.03, "O": 0.96, "Hf": 0.0, "Pm": 0.01, "Sn": 0.0}, "lowest_empty_state_shares": {"Si": 0.0, "O": 0.46, "Hf": 0.53, "Pm": 0.0, "Sn": 0.0}, "threshold_shift_V": 0.468, "largest_force_left_eV_per_angstrom": 0.084, "dopants": {"Pm": {"effective_coordination_number": 5.48, "oxygen_bond_angstrom": 2.365, "share_of_its_oxygens_on_Si": 0.55, "share_of_its_oxygens_on_Hf": 0.59}, "Sn": {"effective_coordination_number": 5.12, "oxygen_bond_angstrom": 2.045, "share_of_its_oxygens_on_Si": 0.0, "share_of_its_oxygens_on_Hf": 1.0}}, "Si_O_Si_bridges": 40, "oxygens_on_one_Si": 16, "O_O_bonds": 0}, "structure_from_the_learned_potentials": {"cell_angstrom": [10.5, 10.5, 29.0], "elements": "Si O O O O O Si Si Si O O Si O O O O Si O Si O O Si Si O O O Si O O Si O O Si Si O Si O Si O O Si Si Si O O O O O Si O O O O O O O O O Si O O O Si O Si O Si O O O Si O Hf Hf Hf O O O O O O O O O O O O Hf Hf Hf O O Hf Hf Hf O Hf Hf O Hf Hf O O O O O Hf O O O Hf Hf O Hf O O O Hf O Hf O O O O O O O O Hf O O O O O O Hf Hf Hf O Hf O O O O O Pm Pm O O O Pm Pm O O O O O O Pm O O Sn O Sn Pm", "tags": "111000101110100101011000000101000111100011001001010100101011011010010101222211222112211111121122212121211122111121112212211112222212212122211122111111111111111111111", "positions_angstrom": [[8.796, 4.436, 13.738], [9.094, 5.205, 9.746], [6.608, 8.986, 9.853], [1.648, 9.165, 5.521], [3.771, 7.743, 5.143], [7.476, 1.032, 5.784], [1.404, 7.804, 13.714], [8.667, 5.42, 8.197], [3.168, 3.21, 18.085], [2.164, 6.395, 14.047], [5.843, 3.009, 11.156], [5.131, 8.196, 5.93], [10.242, 7.745, 13.505], [7.151, 5.95, 8.077], [3.136, 3.356, 7.086], [6.236, 8.587, 12.471], [9.757, 3.975, 6.175], [9.838, 4.549, 14.967], [4.71, 3.02, 7.058], [5.864, 2.389, 15.767], [1.848, 4.15, 9.408], [0.182, 9.459, 6.137], [2.316, 7.725, 5.839], [6.136, 0.165, 7.806], [9.752, 8.157, 5.799], [8.655, 4.036, 7.363], [6.038, 0.501, 6.246], [1.851, 8.06, 12.11], [9.465, 2.635, 5.369], [2.056, 3.49, 10.906], [4.958, 1.707, 6.12], [1.26, 6.576, 5.42], [10.224, 6.617, 5.984], [3.408, 8.04, 11.477], [3.172, 3.45, 16.46], [4.873, 2.266, 10.133], [9.308, 5.219, 12.376], [5.891, 5.716, 7.088], [1.317, 1.88, 8.388], [0.708, 3.971, 6.892], [6.397, 0.056, 9.4], [3.222, 5.6, 13.028], [0.189, 0.71, 8.546], [9.818, 6.382, 7.556], [7.575, 6.821, 11.117], [0.458, 9.828, 7.713], [9.933, 0.17, 5.421], [5.026, 0.643, 10.105], [9.016, 1.282, 6.137], [0.955, 2.565, 11.627], [6.062, 6.858, 5.914], [0.026, 0.39, 10.068], [9.345, 1.273, 7.758], [4.539, 5.926, 7.98], [3.538, 7.769, 9.853], [2.402, 7.455, 7.449], [10.098, 7.388, 10.977], [9.585, 5.311, 5.246], [10.041, 8.632, 12.062], [2.463, 4.686, 11.936], [4.741, 8.423, 7.501], [3.884, 9.448, 12.179], [9.048, 6.131, 11.068], [5.104, 2.772, 8.602], [7.189, 8.389, 11.236], [5.697, 9.625, 5.424], [1.774, 3.389, 7.957], [3.339, 2.45, 10.754], [5.662, 4.224, 6.488], [4.056, 6.741, 12.217], [3.788, 7.325, 8.256], [7.597, 0.91, 10.003], [4.434, 4.495, 23.417], [7.934, 9.747, 23.436], [6.184, 1.83, 22.321], [7.934, 0.715, 22.043], [4.491, 9.25, 18.564], [2.59, 6.636, 20.209], [6.185, 8.453, 23.805], [4.435, 3.242, 21.832], [7.938, 8.496, 21.85], [1.966, 1.17, 15.171], [6.101, 6.464, 20.256], [6.182, 5.642, 23.85], [6.18, 0.396, 23.857], [8.366, 2.932, 13.312], [7.006, 10.16, 17.043], [2.778, 7.982, 18.669], [8.102, 9.912, 20.201], [5.374, 4.476, 20.212], [7.94, 8.425, 18.9], [4.434, 0.714, 22.035], [10.067, 8.034, 18.175], [0.814, 5.402, 19.761], [4.433, 9.749, 23.432], [0.933, 0.716, 22.036], [0.934, 4.496, 23.423], [8.185, 2.915, 19.419], [4.436, 8.494, 21.849], [5.404, 9.758, 13.805], [7.932, 4.494, 23.421], [8.535, 9.212, 11.745], [2.684, 0.399, 23.853], [6.443, 6.842, 17.202], [8.266, 2.351, 17.54], [7.394, 5.169, 14.252], [2.685, 7.085, 22.33], [9.68, 3.203, 23.796], [9.389, 1.347, 20.178], [2.583, 9.694, 19.961], [3.91, 1.51, 15.729], [1.006, 0.422, 19.566], [9.687, 8.455, 23.806], [0.65, 10.321, 16.074], [0.198, 10.059, 12.471], [10.08, 9.484, 19.677], [7.934, 5.97, 22.037], [9.683, 1.833, 22.325], [1.09, 6.643, 18.22], [9.685, 7.086, 22.331], [2.686, 5.643, 23.85], [3.844, 1.67, 18.067], [9.595, 1.093, 15.591], [9.685, 6.671, 20.103], [0.793, 1.175, 17.751], [2.685, 3.203, 23.788], [0.929, 3.243, 21.839], [9.685, 0.398, 23.857], [2.684, 1.832, 22.319], [7.933, 3.243, 21.836], [4.477, 10.101, 15.794], [9.684, 5.643, 23.851], [0.935, 5.968, 22.036], [1.766, 3.789, 18.651], [0.934, 8.493, 21.849], [5.606, 8.771, 16.952], [0.934, 9.75, 23.432], [6.184, 7.085, 22.329], [6.183, 3.201, 23.79], [4.27, 0.375, 19.733], [9.779, 4.079, 19.201], [7.032, 4.548, 18.976], [4.435, 5.968, 22.032], [2.684, 8.455, 23.803], [9.012, 6.409, 17.407], [10.462, 3.24, 16.802], [4.719, 5.442, 16.232], [4.235, 4.779, 13.973], [3.801, 7.268, 17.096], [2.642, 1.65, 20.272], [5.98, 3.129, 13.357], [9.108, 1.289, 11.566], [1.352, 9.19, 17.772], [6.018, 8.203, 15.023], [9.699, 8.836, 16.361], [4.304, 1.255, 13.732], [6.165, 2.585, 20.217], [6.262, 0.038, 20.117], [8.243, 7.166, 15.294], [4.259, 4.326, 18.637], [6.962, 0.473, 14.08], [7.612, 6.447, 18.875], [1.677, 9.025, 14.709], [7.576, 1.177, 15.934], [2.22, 0.692, 12.596]]}, "structure_after_r2SCAN": {"cell_angstrom": [10.5, 10.5, 29.0], "elements": "Si O O O O O Si Si Si O O Si O O O O Si O Si O O Si Si O O O Si O O Si O O Si Si O Si O Si O O Si Si Si O O O O O Si O O O O O O O O O Si O O O Si O Si O Si O O O Si O Hf Hf Hf O O O O O O O O O O O O Hf Hf Hf O O Hf Hf Hf O Hf Hf O Hf Hf O O O O O Hf O O O Hf Hf O Hf O O O Hf O Hf O O O O O O O O Hf O O O O O O Hf Hf Hf O Hf O O O O O Pm Pm O O O Pm Pm O O O O O O Pm O O Sn O Sn Pm", "tags": "111000101110100101011000000101000111100011001001010100101011011010010101222211222112211111121122212121211122111121112212211112222212212122211122111111111111111111111", "positions_angstrom": [[8.889, 4.332, 13.455], [9.139, 5.155, 9.709], [6.972, 9.032, 9.608], [1.648, 9.165, 5.521], [3.771, 7.743, 5.143], [7.476, 1.032, 5.784], [1.409, 7.52, 13.63], [8.667, 5.42, 8.197], [2.928, 2.992, 17.576], [2.149, 6.103, 13.934], [5.608, 3.157, 11.094], [5.131, 8.196, 5.93], [10.241, 7.572, 13.396], [7.151, 5.95, 8.077], [3.136, 3.356, 7.086], [6.021, 8.638, 11.956], [9.757, 3.975, 6.175], [9.964, 4.3, 14.63], [4.71, 3.02, 7.058], [5.744, 2.324, 15.451], [1.832, 4.174, 9.387], [0.182, 9.459, 6.137], [2.316, 7.725, 5.839], [6.136, 0.165, 7.806], [9.752, 8.157, 5.799], [8.655, 4.036, 7.363], [6.038, 0.501, 6.246], [1.809, 7.818, 12.036], [9.465, 2.635, 5.369], [2.048, 3.427, 10.826], [4.958, 1.707, 6.12], [1.26, 6.576, 5.42], [10.224, 6.617, 5.984], [3.365, 7.939, 11.438], [2.975, 3.27, 15.967], [4.822, 2.224, 10.093], [9.446, 5.295, 12.263], [5.891, 5.716, 7.088], [1.317, 1.88, 8.388], [0.708, 3.971, 6.892], [6.545, 0.108, 9.362], [3.319, 5.466, 12.954], [0.189, 0.71, 8.546], [9.818, 6.382, 7.556], [7.624, 6.8, 11.045], [0.458, 9.828, 7.713], [9.933, 0.17, 5.421], [5.166, 0.62, 10.146], [9.016, 1.282, 6.137], [0.907, 2.577, 11.572], [6.062, 6.858, 5.914], [0.12, 0.354, 10.089], [9.345, 1.273, 7.758], [4.539, 5.926, 7.98], [3.531, 7.716, 9.837], [2.402, 7.455, 7.449], [10.108, 7.446, 10.812], [9.585, 5.311, 5.246], [10.091, 8.557, 12.026], [2.656, 4.529, 11.839], [4.741, 8.423, 7.501], [3.688, 9.412, 12.058], [9.115, 6.152, 10.953], [5.104, 2.772, 8.602], [7.269, 8.378, 11.044], [5.697, 9.625, 5.424], [1.774, 3.389, 7.957], [3.217, 2.257, 10.56], [5.662, 4.224, 6.488], [4.081, 6.71, 12.228], [3.788, 7.325, 8.256], [7.681, 1.002, 10.035], [4.278, 4.337, 22.79], [7.778, 9.59, 22.808], [6.028, 1.673, 21.694], [7.778, 0.558, 21.416], [4.342, 9.16, 17.921], [2.484, 6.465, 19.608], [6.03, 8.295, 23.178], [4.279, 3.084, 21.205], [7.782, 8.339, 21.223], [1.912, 0.933, 14.595], [5.982, 6.276, 19.63], [6.026, 5.484, 23.223], [6.025, 0.238, 23.23], [8.409, 2.919, 12.857], [6.885, 10.215, 16.845], [2.697, 7.805, 18.056], [7.877, 9.804, 19.51], [5.207, 4.322, 19.637], [7.728, 8.242, 18.318], [4.278, 0.557, 21.408], [9.934, 7.915, 17.644], [0.682, 5.292, 19.161], [4.278, 9.591, 22.805], [0.778, 0.558, 21.409], [0.778, 4.338, 22.796], [8.026, 2.836, 18.848], [4.28, 8.337, 21.222], [5.393, 9.867, 13.342], [7.776, 4.337, 22.794], [8.535, 9.118, 11.854], [2.528, 0.241, 23.226], [6.433, 6.722, 16.528], [8.207, 2.318, 16.979], [7.479, 4.998, 14.027], [2.53, 6.927, 21.703], [9.524, 3.045, 23.169], [9.192, 1.26, 19.547], [2.497, 9.499, 19.447], [3.808, 1.419, 15.238], [0.903, 0.162, 18.971], [9.531, 8.297, 23.179], [0.54, 10.19, 15.54], [0.245, 9.955, 12.532], [9.867, 9.359, 19.14], [7.779, 5.812, 21.41], [9.527, 1.676, 21.698], [0.981, 6.536, 17.643], [9.53, 6.928, 21.704], [2.53, 5.486, 23.223], [3.686, 1.496, 17.514], [9.48, 0.98, 15.087], [9.539, 6.55, 19.51], [0.743, 1.025, 17.185], [2.529, 3.046, 23.161], [0.773, 3.085, 21.212], [9.529, 0.24, 23.23], [2.528, 1.674, 21.692], [7.778, 3.085, 21.208], [4.484, 10.004, 15.269], [9.528, 5.486, 23.224], [0.78, 5.81, 21.409], [1.533, 3.633, 18.107], [0.778, 8.336, 21.222], [5.617, 8.664, 16.428], [0.778, 9.592, 22.804], [6.029, 6.928, 21.702], [6.027, 3.043, 23.163], [4.121, 0.213, 19.141], [9.568, 4.037, 18.65], [6.747, 4.396, 18.212], [4.279, 5.81, 21.405], [2.528, 8.298, 23.176], [8.946, 6.27, 16.848], [10.346, 3.053, 16.39], [4.845, 5.077, 16.041], [4.407, 4.689, 13.861], [3.846, 6.999, 16.653], [2.474, 1.509, 19.647], [6.1, 3.084, 13.162], [9.154, 1.113, 11.63], [1.201, 9.094, 17.352], [6.384, 8.483, 14.554], [9.522, 8.774, 15.901], [4.284, 1.293, 13.29], [6.025, 2.454, 19.604], [6.035, -0.126, 19.674], [8.196, 7.088, 14.801], [4.006, 4.113, 18.157], [6.94, 0.664, 13.595], [7.519, 6.253, 18.256], [1.69, 8.658, 14.695], [7.485, 1.073, 15.535], [2.178, 0.691, 12.21]]}, "notes_on_the_results": {"known_limit": "Where our DFT code holds a lanthanide's 4f shell in the core, it uses pslibrary's PAW files with an added f projector. That projector was set by agreement with VASP, so a repeat in VASP isn't wholly independent. "}, "run_times": ["melt and quench of 2 cells with the learned potential PET-MAD, 64 runs (165 atoms): 2,199 to 6,314 s each on 4 vCPUs (AMD EPYC, Intel Xeon).", "r²SCAN relaxation in our DFT code, 126 runs (165 atoms): 157 to 1,215 s each on 16 vCPUs (AMD EPYC, Intel Xeon).", "HSE06 single point in our DFT code, 4 runs (165 atoms): 413 to 1,012 s each on 16 vCPUs (AMD EPYC, Intel Xeon)."]}